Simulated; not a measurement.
{"formula": "PbPtBr6", "space_group": "C2/c", "property": "lattice thermal conductivity", "of": {"temperature_K": 300}, "method": {"name": "harmonic phonons by finite displacements in r²SCAN+rVV10", "program": "Our DFT code for the forces and phonopy 4.13 for the interpolation, with our own scripts for the force constants and sums", "known_error": "In our tests of r²SCAN, 11 of 136 crystals with a measured structure had an imaginary mode, and in 7 crystals whose lowest mode was at 20i to 73i cm⁻¹, VASP's lay within 9 cm⁻¹ of it."}, "notes": ["The vibrations are calculated without spin–orbit coupling, which can shift them with such heavy atoms.", "The remaining notes are on the crystal's structure and ground state.", "In our tests on compounds of Rh, Ir, Pd, Pt or Au with oxygen or a halogen, the gap in r²SCAN+rVV10 was typically 30 to 50% narrower than HSE06's, which may itself be too wide.", "With spin–orbit coupling a gap in r²SCAN+rVV10 is usually too narrow, so it needn't be nearer the real one than the gap without."], "caution": "The crystal's structure or ground state is in some doubt; see the notes after the results.", "values": {"conductivity_W_per_m_K": null}, "structure": {"cell": {"a": 9.755, "b": 9.162, "c": 10.608, "beta": 88.06}, "sites": [["Pb", "4e", 0, 0.0713, 0.25], ["Pt", "4c", 0.25, 0.25, 0], ["Br", "8f", 0.0109, 0.3162, 0.0642], ["Br", "8f", 0.1988, 0.2798, 0.7738], ["Br", "8f", 0.1866, 0.0115, 0.4974]], "relaxed_in": "r²SCAN+rVV10", "starting_structure": "a calculated one from the Alexandria database"}, "ground_state": {"method": "r²SCAN+rVV10", "program": "our DFT code", "energy_above_hull_meV_per_atom": 7, "magnetic_order": "none"}, "notes_on_the_results": {"notes": ["No conductivity was calculated, since the Boltzmann equation needs every phonon to be real.", "There are imaginary modes at 1 of the 6 wavevectors that were calculated. The lowest calculated mode is 19i cm⁻¹ at Γ. It has 52% of its kinetic energy on Br and 48% on Pb. So the crystal would probably distort at 0 K, unless zero-point motion prevents it. Heat can make such a structure stable, which harmonic phonons can't show.", "The remaining notes are on the crystal's structure and ground state.", "The crystal's relaxation moved far from the starting structure.", "The crystal lies 7 meV per atom above another structure of this formula, one from our own calculations in space group P4_2/m."]}, "run_times": {"this_property": ["Our DFT code, r²SCAN+rVV10 single point, 118 runs: from 7 s (16 atoms, 64 k-points) to 47 s (32 atoms, 32 k-points) on 16 vCPUs, summing to 38 min.", "Our DFT code, r²SCAN DFPT permittivity and Born charges with their ground state (16 atoms, 32 k-points, further k-points of its own for the field's response): 33 s on 4 vCPUs (AMD EPYC 9R45).", "phonopy, phonon spectrum and thermal properties from given force constants (16 atoms): 4 s on 4 vCPUs (AMD EPYC).", "phonopy, phonon density of states from given force constants (16 atoms): 3 s on 4 vCPUs (AMD EPYC).", "Together these used 10 vCPU-hours."]}}